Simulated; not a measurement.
{"formula": "La6IrTe5", "space_group": "C2/m", "property": "band gap", "method": {"name": "HSE06, without phonons or spin–orbit coupling", "program": "dft", "known_error": "In our tests HSE06 left no gap in two magnets that are measured to have one of about 1 eV or more."}, "notes": ["The calculation keeps the crystal's symmetry, so it could miss a gap that needs orbitals or charges to order, or atoms to pair."], "caution": "The crystal's structure or ground state is in some doubt; see the notes after the results.", "values": {"band_gap_eV": 0.0}, "structure": {"cell": {"a": 7.913, "b": 13.603, "c": 7.85, "beta": 109.42}, "sites": [["La", "4i", 0.2224, 0, 0.7644], ["La", "8j", 0.2257, 0.1509, 0.227], ["Ir", "2a", 0, 0, 0], ["Te", "2d", 0, 0.5, 0.5], ["Te", "4g", 0, 0.3355, 0], ["Te", "4h", 0, 0.1795, 0.5]], "relaxed_in": "r²SCAN+rVV10", "starting_structure": "a guess, made by putting other elements into another crystal's structure, and relaxing or resizing it with learned potentials"}, "ground_state": {"method": "r²SCAN+rVV10", "program": "dft", "energy_above_hull_meV_per_atom": 0, "band_gap_eV": 0.0, "band_gap_with_spin_orbit_eV": 0.0, "magnetic_order": "ferromagnetic", "kind_of_order_is_decided_in_this_method": false}, "notes_on_the_results": {"notes": ["Neither spin has a gap at the Fermi level in HSE06.", "The remaining notes are on the crystal's structure and ground state.", "The magnetic order is undecided, since the lowest states are too close to rank with confidence. DFT often gives a metal weak moments that the real one lacks, so this one's may not be real."]}, "run_times": {"this_property": ["HSE06 single point with band energies (12 atoms, 36 k-points, bands at 12 k-points, spin-polarised): 2.8 min on 16 vCPUs (AMD EPYC).", "PBEsol+U single point (12 atoms, 8 k-points, spin-polarised): 11 s on 4 vCPUs (AMD EPYC).", "HSE06 single point (12 atoms, 36 k-points, spin-polarised): 90 s on 16 vCPUs (AMD EPYC).", "Together these used 70 vCPU-minutes."]}}